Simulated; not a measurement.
{"formula": "C15H15F2N3O4S", "space_group": "P-1", "property": "spin–orbit splittings at the band edges", "method": {"name": "r²SCAN with spin–orbit coupling", "program": "dft", "known_error": "In our tests on 11 semiconductors with no atom heavier than tellurium, r²SCAN's split-off energies were typically 5% under the measured ones (in Carrier and Wei, arXiv:cond-mat/0403409), while its gaps are usually too narrow, and its spin splittings have had only one test against measurement (Sakano et al., arXiv:1205.3005)."}, "notes": ["The bands, and so the gap, were made self-consistent with spin–orbit coupling, with no atom moved.", "The crystal has an inversion, which with time reversal keeps every level twofold, so no band's spins are split.", "Coordinates of k are in the reciprocal axes of the conventional cell.", "The remaining notes are on the crystal's structure and ground state.", "In a crystal of molecules, the gap in r²SCAN+rVV10 was typically 35 to 45% narrower than by G₀W₀ in our tests."], "structure": {"cell": {"a": 8.926, "b": 9.444, "c": 10.515, "alpha": 69.98, "beta": 79.38, "gamma": 69.26}, "sites": [["C", "2i", 0.0875, 0.2443, 0.4813], ["C", "2i", 0.1051, 0.8046, 0.1377], ["C", "2i", 0.1049, 0.3216, 0.3445], ["C", "2i", 0.1312, 0.0809, 0.5361], ["C", "2i", 0.1708, 0.2303, 0.255], ["C", "2i", 0.1926, 0.9967, 0.4435], ["C", "2i", 0.2145, 0.0646, 0.3054], ["C", "2i", 0.2297, 0.2514, 0.0118], ["C", "2i", 0.2834, 0.4847, 0.6545], ["C", "2i", 0.2964, 0.3453, 0.7644], ["C", "2i", 0.3307, 0.4773, 0.5243], ["C", "2i", 0.3624, 0.1966, 0.7406], ["C", "2i", 0.3883, 0.7446, 0.9889], ["C", "2i", 0.396, 0.3289, 0.5028], ["C", "2i", 0.4128, 0.1894, 0.6101], ["H", "2i", 0.022, 0.1842, 0.8516], ["H", "2i", 0.0698, 0.45, 0.3087], ["H", "2i", 0.1171, 0.023, 0.6438], ["H", "2i", 0.1202, 0.9116, 0.1439], ["H", "2i", 0.1723, 0.6983, 0.2124], ["H", "2i", 0.179, 0.4301, 0.0957], ["H", "2i", 0.2183, 0.4788, 0.8955], ["H", "2i", 0.2342, 0.5988, 0.6735], ["H", "2i", 0.2683, -0.009, 0.2398], ["H", "2i", 0.3193, 0.5841, 0.4396], ["H", "2i", 0.374, 0.089, 0.824], ["H", "2i", 0.4008, 0.8459, 0.0087], ["H", "2i", 0.4271, 0.6362, 0.0726], ["H", "2i", 0.4525, 0.7307, 0.893], ["H", "2i", 0.4637, 0.0758, 0.5909], ["O", "2i", 0.1584, 0.6341, 0.9731], ["O", "2i", 0.2452, 0.1141, 0.0208], ["O", "2i", 0.4201, 0.4446, 0.2722], ["O", "2i", 0.4843, 0.8116, 0.6494], ["N", "2i", 0.1952, 0.3114, 0.1192], ["N", "2i", 0.2448, 0.366, 0.8905], ["N", "2i", 0.447, 0.3198, 0.3676], ["S", "2i", 0.1794, 0.7872, 0.9717], ["F", "2i", 0.025, 0.3326, 0.5667], ["F", "2i", 0.2341, 0.837, 0.4906]], "relaxed_in": "r²SCAN+rVV10", "starting_structure": "a measured one from the Crystallography Open Database"}, "values": {"r²SCAN_gap_without_the_coupling_eV": 2.17, "r²SCAN_gap_with_the_coupling_eV": 2.17, "valence_top_at": "near k = (0.17, −0.33, 0.17)", "conduction_bottom_at": "Γ", "valence_spin_splitting_meV": 0, "valence_spin_splitting_coefficient_α_eV_Å": 0, "conduction_spin_splitting_meV": 0, "conduction_spin_splitting_coefficient_α_eV_Å": 0}, "ground_state": {"method": "r²SCAN+rVV10", "program": "dft", "energy_above_hull_meV_per_atom": 330, "magnetic_order": "none"}, "notes_on_the_results": {"notes": ["Without the coupling, neither edge is a threefold level that lies clear of the other bands, so no split-off energy is given."]}, "run_times": {"this_property": ["r²SCAN single point, 2 runs (80 atoms): 9 s (12 k-points) and 43 s (60 k-points) on 16 vCPUs (Intel Xeon).", "r²SCAN single point with band energies, 2 runs (80 atoms, 12 k-points): 11 s (bands at 30 k-points) and 22 s (bands at 69 k-points) on 16 vCPUs (AMD EPYC).", "r²SCAN+SOC single point with band energies (80 atoms, 12 k-points, with a search for the band edges over many further k-points): 23 s on 16 vCPUs (AMD EPYC).", "Together these used 29 vCPU-minutes."]}}